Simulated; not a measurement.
{"formula": "Ca3Ni4In4", "space_group": "I-43m", "property": "relaxed structure and formation energy", "method": {"name": "r²SCAN", "program": "dft", "known_error": "On alloys and other crystals with few anions or none in our tests, it missed measured formation enthalpies by 0.05 eV per atom and volumes by 1.5% on average. Its competing phases and elements may have used any of our builds. Put on one zero, their energies agreed within 0.13 meV per atom in nine of ten, but about one magnetic run in fifty ended in another state."}, "notes": ["A learned potential took the relaxation's first steps, and DFT finished it. No distortion of lower symmetry was looked for, except any that an order of spins or orbitals brings, so the crystal may be unstable against one.", "The hull is built from a list of measured and predicted phases of these elements, in the same method. Most of those were relaxed by a learned potential and then loosely by DFT, which in a few left the potential's cell as it was.", "In our tests the cohesive energies of 22 transition metals missed by 0.4 eV per atom on average, and a compound carries its elements' errors in proportion.", "The states at the Fermi level are averaged over about 0.1 eV.", "The formation energy is relative to fcc Ca, ferromagnetic fcc Ni and tetragonal In.", "Our list of phases has no other structure of this formula, so none was compared."], "structure": {"cell": {"a": 7.738}, "sites": [["Ca", "6b", 0, 0.5, 0.5], ["Ni", "8c", 0.1134, 0.1134, 0.1134], ["In", "8c", 0.2983, 0.2983, 0.2983]], "relaxed_in": "r²SCAN", "before_relaxation": {"source": "a calculated one from the Alexandria database", "space_group": "I-43m", "cell": {"a": 7.821}, "sites": [["Ca", "6b", 0, 0.5, 0.5], ["Ni", "8c", 0.1133, 0.1133, 0.1133], ["In", "8c", 0.298, 0.298, 0.298]]}}, "values": {"formation_energy_eV_per_atom": -0.36, "energy_above_hull_meV_per_atom": 15, "cohesive_energy_eV_per_atom": 3.49, "band_gap_eV": 0.0, "states_at_fermi_level_per_eV_per_atom": 0.47, "unenhanced_sommerfeld_coefficient_mJ_per_K2_per_mol_of_atoms": 1.1, "density_g_per_cm3": 5.84, "volume_Å3_per_atom": 21.06, "magnetic_order": "none", "dimensions_of_bonding": 3, "is_polar": false, "nearest_neighbours_Å": {"Ni–In": 2.48, "Ca–In": 3.19}, "neighbours": {"Ca": "8 In (4 at 3.19 and 4 at 3.62 Å), 4 Ni at 3.24 Å and 4 Ca at 3.87 Å", "Ni": "4 In (1 at 2.48 and 3 at 2.62 Å), 3 Ni at 2.48 Å and 3 Ca at 3.24 Å", "In": "4 Ni (1 at 2.48 and 3 at 2.62 Å) and 6 Ca (3 at 3.19 and 3 at 3.62 Å)"}, "lowest_mixture_of_other_formulas": [{"formula": "CaIn", "space_group": "I4/mmm", "share_of_atoms": 0.364, "formation_energy_eV_per_atom": -0.586, "structure_is_from": "the Materials Project"}, {"formula": "Ni", "share_of_atoms": 0.364}, {"formula": "CaIn2", "space_group": "P6_3/mmc", "share_of_atoms": 0.273, "formation_energy_eV_per_atom": -0.594, "structure_is_from": "the Materials Project"}], "energy_above_that_mixture_meV_per_atom": 15}, "notes_on_the_results": {"notes": ["The relaxed crystal is itself among the listed phases, one built by analogy with a form of Ca₃Ni₄Ga₄.", "No lower state came from starting with parallel or opposed spins."]}, "run_times": {"relaxation_and_ground_state": ["The learned potential PET-OMat, first guess at the structure, which DFT may not use (11 atoms): 10 s on 4 vCPUs (AMD EPYC).", "r²SCAN single point, 6 runs (11 atoms): from 15 s (6×6×6 k-mesh, light settings) to 30 s (8×8×8 k-mesh) on 4 vCPUs (Intel Xeon), summing to 2.4 min.", "r²SCAN single point, 5 runs (spin-polarised, light settings): from 15 s to 33 s (both of those: 22 atoms, 108 k-points) on 16 vCPUs (Intel Xeon), summing to 1.9 min.", "r²SCAN relaxation (11 atoms, 6×6×6 k-mesh, 4 steps): 22 s on 4 vCPUs (Intel Xeon).", "r²SCAN single point with band energies (11 atoms, 6×6×6 k-mesh, bands at 50 k-points): 29 s on 4 vCPUs (Intel Xeon).", "Together these used 44 vCPU-minutes."]}}